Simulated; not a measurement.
{"formula": "RbNpS2", "space_group": "R-3m", "property": "relaxed structure and formation energy", "method": {"name": "r²SCAN+rVV10", "program": "dft", "known_error": "On compounds of Pa to Cm in our tests, with or without rVV10, it missed over 50 measured formation enthalpies by 0.07 to 0.08 eV per atom and 147 volumes by 2.2% on average."}, "notes": ["A learned potential took the relaxation's first steps, and DFT finished it. No distortion of lower symmetry was looked for, except any that an order of spins or orbitals brings, so the crystal may be unstable against one.", "The values with spin–orbit coupling rest on a further run, with no atom moved and the spins started along c. All the others leave it out. With Pa to Cm we haven't tested the coupling's effect on the formation energy against measurement, and it can differ much between functionals and between programs.", "The hull is built from a list of measured and predicted phases of these elements, in the same method. Most of those were relaxed by a learned potential and then loosely by DFT, which in a few left the potential's cell as it was.", "In our tests the cohesive energies of Th to Cm missed by up to 1 eV per atom.", "The formation energy is relative to bcc Rb, α-Np and orthorhombic S₈.", "Our list of phases has no other structure of this formula, so none was compared.", "A partly filled 5f shell has several states in r²SCAN, and a calculation can end in one that is up to 0.1 eV per atom above the lowest, with another gap and another ranking of the magnetic orders.", "The moments on neptunium are the spins alone, without the orbital moment, which opposes the spin and is usually as large or larger. The real moments on neptunium, and their order, may be quite different, or they may vanish.", "Neptunium has no stable isotope, so this crystal is radioactive.", "Its two gaps alone don't show whether spin–orbit coupling has inverted the bands.", "With spin–orbit coupling a gap in r²SCAN+rVV10 is usually too narrow, unless the bands are inverted, so it needn't be nearer the real one than the gap without.", "r²SCAN+rVV10 can choose the wrong magnetic order, or give one to a crystal that really has none."], "caution": "Some of these results are doubtful; see the notes after them.", "values": {"formation_energy_eV_per_atom": -1.925, "energy_above_hull_meV_per_atom": 0, "cohesive_energy_eV_per_atom": 4.9, "band_gap_eV": 0.51, "gap_is_direct": false, "least_direct_gap_eV": 0.55, "density_g_per_cm3": 5.6, "volume_Å3_per_atom": 28.67, "magnetic_order": "ferromagnetic", "kind_of_order_is_decided_in_this_method": false, "net_moment_μB_per_formula_unit": 4.0, "formation_energy_with_spin_orbit_eV_per_atom": -1.875, "band_gap_with_spin_orbit_eV": 0.21, "dimensions_of_bonding": 3, "is_polar": false, "nearest_neighbours_Å": {"Np–S": 2.84, "Rb–S": 3.33}, "neighbours": {"Rb": "6 S at 3.33 Å [RbS₆ octahedron, angles 77 to 103°]", "Np": "6 S at 2.84 Å [NpS₆ octahedron, angles 86 to 94°]", "S": "3 Np at 2.84 Å and 3 Rb at 3.33 Å"}, "lowest_mixture_of_other_formulas": [{"formula": "Rb2Np3S6", "space_group": "C2/m", "share_of_atoms": 0.688, "formation_energy_eV_per_atom": -1.921, "structure_is_from": "Alexandria"}, {"formula": "Rb2S", "space_group": "Fm-3m", "share_of_atoms": 0.188, "formation_energy_eV_per_atom": -1.227, "structure_is_from": "the Materials Project"}, {"formula": "NpS", "space_group": "Fm-3m", "share_of_atoms": 0.125, "formation_energy_eV_per_atom": -2.008, "structure_is_from": "the Materials Project"}], "energy_above_that_mixture_meV_per_atom": -124}, "structure": {"cell": {"a": 4.167, "c": 22.872}, "sites": [["Rb", "3a", 0, 0, 0], ["Np", "3b", 0, 0, 0.5], ["S", "6c", 0, 0, 0.2327]], "relaxed_in": "r²SCAN+rVV10", "before_relaxation": {"source": "a calculated one from the Alexandria database", "space_group": "R-3m", "cell": {"a": 4.113, "c": 23.025}, "sites": [["Rb", "3a", 0, 0, 0], ["Np", "3b", 0, 0, 0.5], ["S", "6c", 0, 0, 0.2301]]}}, "notes_on_the_results": {"notes": ["Through its 6 S, Np shares edges with 6 Np. That count leaves out Rb.", "The relaxed crystal is itself among the listed phases, one from Alexandria.", "The magnetic order is undecided, since the lowest states are too close to rank with confidence.", "The gap depends on the order: in r²SCAN+rVV10 and on the same k-points, another state, with opposed spins and no net moment, has a gap that is 0.19 eV wider.", "The band gap is indirect, from Γ to the zone-boundary point k = (0, 0.5, 1). Both edges of the gap belong to the majority spin. The least direct gap within one spin lies at the zone-boundary point k = (0, 0.5, 1). r²SCAN puts the filled 5f levels of neptunium too high and the empty ones too low, so the real gap may be much wider than r²SCAN's. Here k is in the reciprocal axes of the conventional cell."]}, "run_times": {"relaxation_and_ground_state": ["The learned potential PET-OMat, first guess at the structure, which DFT may not use (4 atoms): 10 s on 4 vCPUs (AMD EPYC).", "r²SCAN+rVV10 single point, 13 runs (spin-polarised): from 11 s (4 atoms, 200 k-points, light settings) to 73 s (4 atoms, 324 k-points) on 4 vCPUs (AMD EPYC), summing to 7.2 min.", "r²SCAN+rVV10 single point, 9 runs (spin-polarised): from 13 s (8 atoms, 100 k-points, light settings) to 67 s (16 atoms, 108 k-points) on 16 vCPUs, summing to 5.7 min.", "r²SCAN+rVV10 relaxation, 5 runs (spin-polarised): from 26 s (4 atoms, 392 k-points, 6 steps) to 2.8 min (16 atoms, 40 k-points, 5 steps) on 16 vCPUs, summing to 6.0 min.", "r²SCAN+rVV10 single point with band energies (4 atoms, 324 k-points, bands at 309 k-points, spin-polarised): 48 s on 16 vCPUs (Intel Xeon).", "r²SCAN+rVV10 single point with band energies, 3 runs (4 atoms, spin-polarised): from 42 s (100 k-points, bands at 12 k-points) to 58 s (324 k-points, bands at 44 k-points) on 4 vCPUs (AMD EPYC), summing to 2.6 min.", "r²SCAN+rVV10+SOC single point with band energies (4 atoms, 100 k-points, bands at 12 k-points): 2.3 min on 4 vCPUs (AMD EPYC).", "r²SCAN+rVV10+SOC single point with band energies (4 atoms, 100 k-points, with a search for the band edges over many further k-points): 73 s on 16 vCPUs (AMD EPYC).", "Together these used 4.5 vCPU-hours."]}}